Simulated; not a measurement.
{"formula": "NaLaSiO4", "space_group": "Pnma", "property": "electric field gradients and quadrupole couplings", "method": {"name": "r²SCAN", "program": "dft", "known_error": "In our tests on 74 crystals, 83 quadrupole couplings of various elements lay typically 10% from the measured ones, and within 25% four times in five, though small ones can be far off."}, "notes": ["The gradients are for atoms at rest. Vzz is the tensor's principal value of largest size. A coupling is the size of eQVzz/h, for the isotope's tabulated quadrupole moment Q (Stone, IAEA, INDC(NDS)-0833, 2021). A site's number counts its element's sites in the structure's order.", "The remaining notes are on the crystal's structure and ground state.", "The gap in r²SCAN is typically 20 to 30% too narrow, by our tests."], "caution": "Some of these results are doubtful; see the notes after them.", "structure": {"cell": {"a": 7.084, "b": 5.466, "c": 9.631}, "sites": [["Na", "4c", 0.1631, 0.25, 0.0559], ["La", "4c", 0.5015, 0.25, 0.8061], ["Si", "4c", 0.227, 0.25, 0.4161], ["O", "4c", -0.0029, 0.25, 0.4307], ["O", "4c", 0.3191, 0.25, 0.5723], ["O", "8d", 0.2081, 0.5043, 0.8347]], "relaxed_in": "r²SCAN", "starting_structure": "a calculated one from the Materials Project"}, "values": {"sites": {"Na": {"Vzz_1e21_V_per_m2": -0.62, "asymmetry": 0.87, "Vzz_axis": "at 23° to its shortest bond (to O)", "isotope": "23Na", "quadrupole_coupling_size_MHz": 1.55, "highest_NQR_line_MHz": 0.871}, "La": {"Vzz_1e21_V_per_m2": -16.3, "asymmetry": 0.89, "isotope": "139La", "quadrupole_coupling_size_MHz": 81.1, "highest_NQR_line_MHz": 15.9}, "Si": {"Vzz_1e21_V_per_m2": 0.41, "asymmetry": 0.81}, "O1": {"Vzz_1e21_V_per_m2": 3.37, "asymmetry": 0.11, "isotope": "17O", "quadrupole_coupling_size_MHz": 2.08, "highest_NQR_line_MHz": 0.624}, "O2": {"Vzz_1e21_V_per_m2": 3.65, "asymmetry": 0.11, "isotope": "17O", "quadrupole_coupling_size_MHz": 2.26, "highest_NQR_line_MHz": 0.676}, "O3": {"Vzz_1e21_V_per_m2": 3.47, "asymmetry": 0.37, "isotope": "17O", "quadrupole_coupling_size_MHz": 2.15, "highest_NQR_line_MHz": 0.628}}}, "ground_state": {"method": "r²SCAN", "program": "dft", "energy_above_hull_meV_per_atom": 7, "magnetic_order": "none"}, "notes_on_the_results": {"notes": ["Where the asymmetry is near 1, Vzz's sign and axis say little.", "The remaining notes are on the crystal's structure and ground state.", "The crystal lies 7 meV per atom above another structure of this formula, one from the Materials Project in space group Pna2_1."]}, "run_times": {"this_property": ["r²SCAN single point with electric field gradients (28 atoms, 96 k-points): 14 s on 16 vCPUs (Intel Xeon)."]}}